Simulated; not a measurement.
{"material": "amorphous SiO₂/largely crystalline HfO₂ with an oxide layer of 75% Ti and 25% Tc", "family": "dipole layers between amorphous silica and largely crystalline hafnia", "design": {"dopant": "Tc", "codopant": "Ti", "share": 75}, "added_cations_1e14_per_cm2": {"Tc": 1.81, "Ti": 5.44}, "method": "Learned potentials made this structure. NEP89 quenched the two films, and PET-MAD relaxed them, and then, with every mass set to 25 u, melted the middle of the stack at 5000 K, held it at 3200 K for 4.5 ps, cooled it to 1400 K in 9 ps and then to 100 K, and relaxed it. r²SCAN at 500 eV (PAW, Γ point, dipole correction) then relaxed it for up to 12 steps, towards 0.12 eV/Å. Atoms tagged 0 stayed where the potentials put them, and those tagged 2 moved as one body. The undoped stacks' and crystalline oxides' values were calculated beforehand in the DFT code, with the same PAW files. A threshold shift is the vacuum step of a blank, which is the same stack with a layer of HfO₂, less this stack's. In trials with Tc alone, no chain of bonds joined the silica to the hafnia in 8 of 11 cells. The shift of such a cell is that of two separate faces with the oxide between them, and not of a bonded gate stack.", "check_against_measurements": "This method missed its check: for six elements, differences between mean shifts were 0.32 V off, where 0.25 was allowed and predicting no change gives 0.44. That supports a large change's direction, and not its size. The other quantities are unchecked. No measured shift was compared for Tc. Measured with Ti alone, in other stacks: about +0.25 V for 1 nm of its oxide (Maeng et al., Applied Physics Letters 96, 082905, 2010).", "limits": "There is no silicon channel, gate metal or fixed charge, and the layer was put at the interface by hand. The potentials have no explicit long-range electrostatics. PET-MAD's energies favour large dipoles more than r²SCAN's do, so it probably exaggerates differences between layers. The slab's free faces can set its gap. The melt's height is fixed by an assumed volume for each oxide, which the added thickness mostly repeats.", "note": "This is one small glass. Its step scatters from glass to glass by 0.6 to 1.2 V, depending on the layer, so only the mean of many is a prediction. A state's shares are as the DFT code divides it among the atoms, and another division would give other shares.", "zero_of_the_shifts": "The blank only adds HfO₂ to HfO₂, which should shift nothing, yet its vacuum step lies 0.26 ± 0.05 V from that of the stack with no layer, for an unknown cause. So the zero of these shifts is unsure by about that much, and those from the blank were mostly more negative than the measured ones.", "threshold_shift_of_all_cells_V": {"mean": -0.349, "standard_error": 0.079, "cells": 114, "mean_from_the_stack_with_no_layer": -0.101}, "r2SCAN": {"vacuum_step_hafnia_less_silica_eV": -0.58, "slab_gap_eV": 1.22, "highest_filled_state_shares": {"O": 0.95, "Si": 0.0, "Hf": 0.05, "Ti": 0.0, "Tc": 0.0}, "lowest_empty_state_shares": {"O": 0.48, "Si": 0.0, "Hf": 0.01, "Ti": 0.05, "Tc": 0.46}, "threshold_shift_V": -0.436, "largest_force_left_eV_per_angstrom": 0.351, "dopants": {"Tc": {"effective_coordination_number": 3.88, "oxygen_bond_angstrom": 1.728, "share_of_its_oxygens_on_Si": 0.0, "share_of_its_oxygens_on_Hf": 0.38}, "Ti": {"effective_coordination_number": 4.62, "oxygen_bond_angstrom": 1.88, "share_of_its_oxygens_on_Si": 0.3, "share_of_its_oxygens_on_Hf": 0.57}}, "Si_O_Si_bridges": 44, "oxygens_on_one_Si": 8, "O_O_bonds": 0}, "structure_from_the_learned_potentials": {"cell_angstrom": [10.5, 10.5, 30.0], "elements": "O Si O O O Si Si Si Si O O Si O O O O Si O O O O O O Si O Si O O O O O Si O O O O Si O O Si O O Si O Si Si O O O Si Si Si Si O Si Si O Si O O O Si Si O O O O O O O O O O Hf O O O Hf Hf Hf O O O Hf O O O O Hf Hf Hf Hf O Hf Hf O O O O O Hf Hf O O O Hf Hf Hf O O O O O O O Hf O O O O O O O Hf O O Hf Hf Hf O O Hf O O O O Hf O O O O O O Hf Ti O O O O Ti O O O O O Tc O O Ti O Ti Tc O O O O O O Ti O Ti", "tags": "100111011111110000011000110101110111101010111000010100011101000001110001222211122121211111112122112221212221222211121112211212122111221122112212111111111111111111111111111", "positions_angstrom": [[3.112, 8.535, 12.075], [4.524, 10.298, 5.974], [1.972, 4.996, 6.52], [3.157, 10.238, 10.043], [2.119, 5.491, 10.755], [3.494, 3.012, 12.048], [3.104, 3.962, 7.09], [9.002, 8.956, 14.177], [5.776, 7.374, 10.174], [1.062, 8.521, 10.274], [10.261, 8.026, 14.51], [1.003, 1.374, 12.362], [4.754, 2.172, 12.627], [7.765, 4.728, 10.922], [4.598, 0.019, 7.612], [3.506, 0.895, 5.311], [0.924, 6.164, 6.985], [7.426, 4.479, 6.367], [9.435, 8.549, 8.684], [1.221, 6.284, 13.199], [9.011, 9.889, 12.806], [1.912, 10.171, 6.916], [0.801, 6.593, 8.554], [9.848, 1.529, 6.318], [1.339, 10.307, 12.108], [9.075, 5.512, 11.555], [3.828, 8.836, 5.75], [7.347, 1.362, 12.121], [4.62, 3.964, 6.423], [10.407, 4.605, 11.869], [4.48, 6.409, 10.134], [10.468, 7.59, 9.534], [3.237, 8.404, 8.269], [5.947, 0.42, 14.183], [8.356, 6.16, 12.878], [2.592, 4.11, 12.907], [2.169, 9.389, 11.064], [7.57, 10.186, 7.567], [2.509, 9.189, 16.82], [2.565, 8.672, 6.794], [10.012, 1.578, 11.742], [9.697, 3.078, 6.725], [6.215, 1.729, 13.262], [6.361, 7.515, 11.691], [6.96, 6.99, 13.103], [2.15, 1.126, 6.194], [9.974, 0.565, 7.632], [9.91, 5.659, 6.601], [6.497, 2.114, 6.954], [3.534, 5.11, 10.042], [7.138, 0.727, 6.384], [8.728, 0.57, 11.652], [8.919, 4.444, 7.073], [8.658, 4.427, 8.692], [4.135, 9.626, 8.897], [7.298, 4.996, 9.383], [5.412, 8.855, 9.596], [1.468, 5.071, 12.177], [6.092, 4.233, 8.569], [2.243, 2.079, 11.559], [2.488, 2.455, 7.09], [8.942, 10.105, 8.45], [6.124, 3.7, 7.026], [1.508, 7.546, 6.311], [8.492, 1.073, 5.539], [6.91, 6.586, 9.287], [8.658, 0.103, 10.054], [7.503, 8.21, 14.072], [3.309, 4.565, 8.556], [6.03, 0.002, 5.438], [0.724, 1.404, 5.461], [4.174, 3.865, 10.855], [3.58, 2.732, 22.871], [5.33, 3.849, 23.152], [0.083, 5.259, 22.67], [5.323, 5.22, 24.621], [6.843, 3.858, 18.973], [7.161, 5.32, 20.472], [7.193, 10.151, 20.214], [7.082, 1.266, 24.262], [7.08, 0.009, 22.68], [8.727, 3.447, 13.532], [1.828, 10.47, 24.634], [3.162, 3.933, 16.695], [7.077, 7.983, 22.863], [5.834, 1.128, 20.129], [1.628, 6.581, 20.489], [6.711, 9.122, 18.636], [10.352, 5.496, 20.537], [5.048, 2.795, 19.476], [0.064, 10.215, 20.47], [8.997, 0.655, 17.004], [3.568, 5.26, 22.671], [5.205, 7.878, 18.907], [8.833, 3.848, 23.155], [8.826, 5.222, 24.622], [5.414, 9.204, 20.96], [0.775, 8.962, 18.936], [8.835, 10.47, 24.632], [5.33, 10.47, 24.635], [5.327, 9.1, 23.162], [3.28, 5.543, 20.544], [3.577, 0.008, 22.678], [3.391, 4.22, 18.867], [0.082, 2.733, 22.873], [3.573, 6.511, 24.256], [1.83, 3.85, 23.159], [3.733, 10.416, 20.565], [0.081, 0.01, 22.674], [0.076, 7.984, 22.866], [5.334, 2.413, 24.682], [1.822, 7.663, 24.686], [8.762, 4.156, 21.081], [4.722, 5.354, 16.401], [1.824, 2.533, 17.266], [3.581, 1.263, 24.262], [1.925, 5.111, 15.709], [3.607, 9.169, 19.056], [8.874, 0.255, 18.935], [1.832, 2.412, 24.689], [5.328, 7.66, 24.684], [8.844, 9.348, 21.088], [3.564, 2.435, 15.39], [7.075, 6.513, 24.251], [9.184, 2.621, 16.189], [7.072, 5.259, 22.666], [1.536, 2.934, 19.296], [8.828, 9.101, 23.158], [0.082, 1.262, 24.262], [7.05, 0.968, 16.629], [0.391, 0.512, 16.34], [6.29, 9.611, 15.707], [7.084, 2.734, 22.868], [8.823, 7.663, 24.683], [5.092, 6.539, 20.427], [1.904, 3.995, 21.059], [1.826, 9.101, 23.159], [3.575, 7.984, 22.872], [5.224, 4.006, 21.022], [3.244, 6.885, 18.312], [1.826, 5.221, 24.633], [8.831, 2.413, 24.689], [1.911, 9.641, 21.088], [0.076, 6.515, 24.256], [5.344, 1.766, 15.904], [2.611, 10.419, 14.604], [0.267, 4.411, 18.966], [9.589, 6.726, 10.592], [4.754, 0.187, 16.458], [4.698, 6.891, 15.307], [8.512, 9.738, 15.576], [8.693, 6.53, 20.181], [5.148, 3.022, 17.353], [5.829, 6.235, 13.987], [6.515, 6.24, 18.394], [8.726, 3.92, 15.124], [0.442, 1.534, 20.053], [5.465, 7.905, 16.63], [1.022, 6.507, 14.968], [2.848, 7.371, 14.907], [6.29, 4.794, 17.426], [1.965, 8.116, 17.957], [9.948, 5.13, 15.194], [0.978, 1.844, 13.93], [0.891, 7.15, 16.996], [4.903, 8.651, 14.336], [3.304, 1.7, 19.767], [7.438, 4.831, 15.974], [3.203, 8.913, 13.873], [6.489, 2.754, 14.521], [1.778, 1.29, 15.491]]}, "structure_after_r2SCAN": {"cell_angstrom": [10.5, 10.5, 30.0], "elements": "O Si O O O Si Si Si Si O O Si O O O O Si O O O O O O Si O Si O O O O O Si O O O O Si O O Si O O Si O Si Si O O O Si Si Si Si O Si Si O Si O O O Si Si O O O O O O O O O O Hf O O O Hf Hf Hf O O O Hf O O O O Hf Hf Hf Hf O Hf Hf O O O O O Hf Hf O O O Hf Hf Hf O O O O O O O Hf O O O O O O O Hf O O Hf Hf Hf O O Hf O O O O Hf O O O O O O Hf Ti O O O O Ti O O O O O Tc O O Ti O Ti Tc O O O O O O Ti O Ti", "tags": "100111011111110000011000110101110111101010111000010100011101000001110001222211122121211111112122112221212221222211121112211212122111221122112212111111111111111111111111111", "positions_angstrom": [[3.184, 8.82, 11.906], [4.524, 10.298, 5.974], [1.972, 4.996, 6.52], [3.093, 10.376, 9.889], [2.112, 5.526, 10.661], [3.367, 3.043, 11.893], [3.104, 3.962, 7.09], [8.946, 9.165, 14.094], [5.817, 7.406, 10.135], [1.051, 8.572, 10.24], [10.299, 8.33, 14.376], [0.857, 1.578, 12.128], [4.467, 1.914, 12.319], [7.756, 4.768, 10.9], [4.598, 0.019, 7.612], [3.506, 0.895, 5.311], [0.924, 6.164, 6.985], [7.426, 4.479, 6.367], [9.435, 8.549, 8.684], [1.252, 6.514, 12.938], [8.929, 10.105, 12.74], [1.912, 10.171, 6.916], [0.801, 6.593, 8.554], [9.848, 1.529, 6.318], [1.268, 10.517, 11.92], [9.061, 5.543, 11.545], [3.828, 8.836, 5.75], [7.183, 1.446, 11.857], [4.62, 3.964, 6.423], [10.396, 4.649, 11.879], [4.506, 6.459, 10.128], [10.473, 7.605, 9.524], [3.237, 8.404, 8.269], [5.963, 0.626, 14.066], [8.34, 6.127, 12.892], [2.551, 4.169, 12.821], [2.118, 9.555, 10.935], [7.57, 10.186, 7.567], [2.233, 9.154, 16.669], [2.565, 8.672, 6.794], [9.852, 1.754, 11.559], [9.697, 3.078, 6.725], [6.01, 1.798, 12.949], [6.492, 7.583, 11.598], [6.991, 7.063, 13.05], [2.15, 1.126, 6.194], [9.974, 0.565, 7.632], [9.91, 5.659, 6.601], [6.497, 2.114, 6.954], [3.557, 5.167, 10.012], [7.138, 0.727, 6.384], [8.612, 0.693, 11.533], [8.919, 4.444, 7.073], [8.658, 4.427, 8.692], [4.135, 9.626, 8.897], [7.297, 5.015, 9.358], [5.41, 8.893, 9.606], [1.457, 5.155, 12.089], [6.092, 4.233, 8.569], [2.03, 2.329, 11.269], [2.488, 2.455, 7.09], [8.942, 10.105, 8.45], [6.124, 3.7, 7.026], [1.508, 7.546, 6.311], [8.492, 1.073, 5.539], [6.913, 6.602, 9.214], [8.616, 0.111, 9.998], [7.585, 8.257, 13.984], [3.309, 4.565, 8.556], [6.03, 0.002, 5.438], [0.724, 1.404, 5.461], [4.209, 3.949, 10.857], [3.464, 3.085, 22.409], [5.214, 4.201, 22.69], [-0.032, 5.611, 22.208], [5.208, 5.572, 24.159], [6.788, 4.205, 18.639], [7.079, 5.711, 20.073], [7.068, 10.506, 19.776], [6.967, 1.618, 23.799], [6.965, 0.362, 22.218], [8.777, 3.409, 13.723], [1.713, 10.822, 24.171], [3.264, 4.25, 16.308], [6.962, 8.335, 22.4], [5.698, 1.462, 19.789], [1.515, 6.994, 19.789], [6.542, 9.598, 18.04], [10.245, 5.802, 20.083], [4.963, 3.107, 19.043], [-0.072, 10.54, 20.046], [8.996, 0.984, 16.736], [3.453, 5.612, 22.208], [5.071, 8.223, 18.59], [8.718, 4.2, 22.693], [8.711, 5.575, 24.16], [5.336, 9.496, 20.455], [0.444, 9.155, 18.579], [8.72, 10.822, 24.17], [5.215, 10.823, 24.173], [5.212, 9.453, 22.7], [3.244, 5.874, 20.024], [3.461, 0.361, 22.216], [3.328, 4.491, 18.442], [-0.033, 3.085, 22.41], [3.458, 6.863, 23.794], [1.715, 4.202, 22.696], [3.608, 10.77, 20.115], [-0.034, 0.363, 22.212], [-0.039, 8.337, 22.403], [5.218, 2.765, 24.219], [1.707, 8.015, 24.223], [8.67, 4.493, 20.629], [4.84, 5.677, 16.175], [1.73, 3.018, 16.789], [3.466, 1.616, 23.799], [2.366, 5.701, 15.307], [3.46, 9.44, 18.715], [8.727, 0.634, 18.628], [1.717, 2.765, 24.227], [5.212, 8.013, 24.221], [8.693, 9.666, 20.641], [3.565, 2.71, 15.075], [6.96, 6.866, 23.789], [9.441, 3.065, 16.383], [6.957, 5.611, 22.204], [1.43, 3.287, 18.828], [8.713, 9.453, 22.696], [-0.033, 1.614, 23.8], [7.132, 1.511, 16.274], [0.404, 0.82, 16.119], [6.204, 9.88, 15.782], [6.969, 3.086, 22.406], [8.708, 8.015, 24.22], [5.086, 6.826, 20.076], [1.763, 4.423, 20.567], [1.71, 9.453, 22.697], [3.46, 8.336, 22.409], [5.05, 4.33, 20.571], [3.276, 7.064, 18.114], [1.711, 5.573, 24.17], [8.716, 2.766, 24.226], [1.79, 9.986, 20.639], [-0.04, 6.867, 23.793], [5.408, 2.104, 15.529], [2.668, 10.775, 14.461], [0.083, 4.692, 18.514], [9.591, 6.76, 10.596], [4.77, 0.569, 16.307], [4.517, 7.164, 15.052], [8.458, 9.953, 15.471], [8.627, 6.892, 19.797], [5.19, 3.394, 16.958], [5.727, 6.434, 13.839], [6.566, 6.625, 18.044], [9.059, 4.208, 15.148], [0.384, 1.82, 19.489], [5.182, 8.179, 16.442], [1.164, 6.966, 14.658], [2.802, 7.966, 14.524], [6.378, 5.158, 17.104], [1.718, 8.123, 17.872], [10.324, 5.34, 14.96], [0.886, 2.073, 13.679], [0.764, 7.052, 16.924], [5.058, 8.89, 14.187], [3.204, 2.02, 19.256], [7.634, 5.099, 15.668], [3.448, 9.436, 13.607], [6.11, 3.042, 13.978], [1.758, 1.64, 15.249]]}, "run_times": ["melt and quench of 2 cells with the learned potential PET-MAD, 64 runs (171 atoms): 2,274 to 5,690 s each on 4 vCPUs (AMD EPYC, Intel Xeon).", "r²SCAN relaxation, 128 runs (171 atoms): 137 to 883 s each on 16 vCPUs (AMD EPYC, Intel Xeon).", "HSE06 single point, 3 runs (171 atoms): 1,009 to 1,162 s each on 16 vCPUs (AMD EPYC)."]}